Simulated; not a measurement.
{"fragment": "I", "formula": "I", "covered_by": "PF3*, 3 in the cell, or 3.1 a nm²", "face": "CsCl-type RuSi(110)", "about": "Part of a network of reactions for the thermal atomic layer deposition of RuSi on itself. The slab was cut from the crystal at rev-vdW-DF2's lattice (a = 2.931 Å), and is 6.3 Å thick, with its lowest 50% of atoms held and Ru and Si outermost. In rev-vdW-DF2 it had the lowest surface energy of 8 endings of 5 low-index faces that aren't polar, each in its smallest cell, at chemical potentials midway between those of the film's equilibria with its two neighbouring solids. In rev-vdW-DF2's tests of this slab with Cl, CO and an adatom, a finer k-mesh than the energies' moved an energy of adsorption by up to 0.03 eV (1.5%), a wider cell (where the site was the same) by 0.02 eV (1.1%), and more held layers by 0.04 eV (2.2%), where the percentages are of those energies' mean size. The film is taken to be this form of the crystal, though it may grow in another, or be amorphous.", "method": "Plane-wave PAW DFT in our DFT code. rev-vdW-DF2 made the structures and vibrations, from starts that learned potentials proposed, and r²SCAN+rVV10, optB88-vdW and RPBE are single points on those structures. optB88-vdW is close kin to rev-vdW-DF2, so their agreement shows little. RPBE has no dispersion, so it binds large fragments too weakly, to the slab and to each other. A star marks what is adsorbed. Energies are electronic, with no zero-point energy unless they say so. PET-MAD ran with D3 dispersion. The slab is Ru32Si32, with its lowest 32 atoms held, in a cell of 0.97 nm² by 22.5 Å, with a dipole correction. Its k-mesh is 2×2 shifted for structures and 3×3 for energies, which are extrapolated from a Gaussian smearing of 0.2 eV. Each energy had a search for lower electronic states. rev-vdW-DF2's also tested for a magnet, and the other methods have spin only where it found one. In a bond or a structure the slab's atoms are marked (s) and the layer's (l), and z is from the slab's highest atom under the layer alone. Atoms count as bonded within 1.22 times the sum of their covalent radii plus 0.1 Å, and hollows of different stacking aren't told apart. Wavenumbers are with the slab held still, so by the reduced mass the stretch of a bond to one of its atoms is too low, by up to about half where that atom is much the lighter. The layer is held still too, so the stretch of a heavy atom's bond to one of its light atoms can be several times too low. The layer's copies are spectators, and whatever the equation names is added to them. Every structure has that same count, which stay whole on the slab but are arranged anew, and its energy is taken against the layer alone, as its own search arranged it, which needn't be the lowest way. What is added can squeeze the spectators into the rest of a small cell, which can cost more than on a wide face at this coverage. Only a metal atom that is added, bare or in a complex, may bond to spectators, and not if one of its ligands is their like. Any other bond to one counts as another species, and so as another step. Whether such a layer would form, or last at a process's temperature, isn't tested here.", "the_layer_alone_in_rev-vdW-DF2": {"copies_by_their_bonds": {"P to 1 Ru": 3}}, "known_errors": ["Against 9 binding energies of H, O and small molecules on Ru, Rh and Ir, derived from measurements, the mean absolute error was 0.33 eV (29% of the mean size) in rev-vdW-DF2, 0.49 (43%) in r²SCAN+rVV10, 0.33 (29%) in optB88-vdW and 0.29 (25%) in RPBE. In rev-vdW-DF2, all of them were too strong. RPBE's error is mostly that of NH₃ and two alkanes, which it binds too weakly or not at all. In rev-vdW-DF2, 7 differences between them of over 0.2 eV (0.61 on average) were 25% off, and 100% had the right sign. So rev-vdW-DF2 missed our pass mark (0.2 eV and 25%, with differences under 50% off and 85% right in sign). Trends between faces are barely tested. No measured case had a halogen, a precursor or a large ligand, or was on Mo or a compound.", "That check is of clean faces. Among spectators only two values were checked, water's binding among O on Ru and CO's barrier to burning among O on Rh (with 0.44 of a layer, against the measured 0.5), and the mean absolute error was 0.18 eV (20% of the mean size) in rev-vdW-DF2, 0.33 (37%) in r²SCAN+rVV10, 0.18 (21%) in optB88-vdW and 0.27 (30%) in RPBE. These are too few for a pass.", "A lower arrangement may exist. A fragment that is no step's reactant has seldom had such a start.", "Of 161 random states and tops on covered faces, a search twice as long from another seed found one lower by over 0.1 eV for 29 (18%), by 1.12 eV at most, and only a higher one for 25. It found one for 1 of the 2 that had none.", "In 14 random cases with no spin in the narrower cells, VASP's r²SCAN+rVV10 gave the saddles' heights over their two ends within 0.008 eV of this program's on average (1.0% of their mean size), and 0.04 eV at worst."], "search": "The learned potential PET-MAD relaxed 64 starts, and then 32 changes to the lowest. Another learned potential relaxed the lowest again. DFT relaxed 5 of the proposed structures.", "reaction": "I(g) → I*", "its_energy_eV": {"covered": {"rev-vdW-DF2": -2.64, "r²SCAN+rVV10": -2.67, "optB88-vdW": -2.61, "RPBE": -1.87, "range": "0.80 eV, 33% of their mean size (0.06 eV without RPBE)", "signs": "agree"}, "clean": {"rev-vdW-DF2": -2.73, "r²SCAN+rVV10": -2.78, "optB88-vdW": -2.67, "RPBE": -2.12}}, "rise_from_the_clean_face_eV": {"rev-vdW-DF2": 0.09, "r²SCAN+rVV10": 0.11, "optB88-vdW": 0.06, "RPBE": 0.24, "range": "0.18 eV, 144% of their mean size (0.05 eV without RPBE)", "signs": "agree"}, "in_rev-vdW-DF2": {"bonded": "I to 2 Ru", "bonded_on_the_clean_face": "I to 2 Ru", "bonds_to_the_slab_Å": {"I1–Ru(s)": [2.84, 2.87]}, "bader_charge_e": -0.2, "work_function_eV": {"the_layer_alone": 5.3, "with_it": 5.24}, "wavenumbers_cm-1": "27 57 114", "to_the_nearest_spectators_Å": ["I1–F(l) 3.50", "I1–F(l) 3.76", "I1–P(l) 4.46"], "structure_Å": "I1 0.00 0.00 2.28; Ru(s) 0.80 1.15 -0.19; Ru(s) -0.82 -1.17 -0.20; F(l) -2.33 -2.48 3.12; F(l) 1.22 -3.48 3.01; P(l) -4.28 1.25 2.19"}, "run_times": ["a search for a fragment's layers with the learned potential PET-MAD (96 atoms): 1,677 s on 16 vCPUs (AMD EPYC).", "anneals by molecular dynamics, and relaxations with a learned potential, and not DFT (76 atoms): 158 s on one shared H100.", "relaxations with a learned potential, and not DFT, 2 runs (76 to 77 atoms): 1 to 2 s each on one shared H100.", "rev-vdW-DF2 relaxation of a slab in our DFT code, 10 runs (76 to 77 atoms): 46 to 324 s each on 16 vCPUs (AMD EPYC, Intel Xeon).", "rev-vdW-DF2 single point on a slab in our DFT code, with a search for lower electronic states, 3 runs (76 to 77 atoms): 17 to 236 s each on 16 vCPUs (AMD EPYC, Intel Xeon).", "a search for a fragment's poses with the learned potential PET-MAD (65 atoms): 45 s on 16 vCPUs (AMD EPYC).", "a search for a fragment's poses among spectators with the learned potential PET-MAD (77 atoms): 160 s on 16 vCPUs (AMD EPYC).", "r²SCAN+rVV10 single point on a slab in our DFT code, with a search for lower electronic states, 2 runs (76 to 77 atoms): 90 to 152 s each on 16 vCPUs (AMD EPYC).", "optB88-vdW single point on a slab in our DFT code, with a search for lower electronic states, 2 runs (76 to 77 atoms): 34 to 138 s each on 16 vCPUs (AMD EPYC, Intel Xeon).", "RPBE single point on a slab in our DFT code, with a search for lower electronic states, 2 runs (76 to 77 atoms): 23 to 33 s each on 16 vCPUs (AMD EPYC).", "rev-vdW-DF2 force constants of an adsorbate by finite differences in our DFT code (77 atoms): 225 s on 16 vCPUs (Intel Xeon)."]}